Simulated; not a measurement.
{"formula": "C9H7BrCl3N3", "space_group": "P2_1", "property": "orbital make-up of the electronic states", "method": {"name": "r²SCAN+rVV10, with Löwdin's projections of the states", "program": "our DFT code", "known_error": "In our tests on 61 crystals, our DFT code and VASP agreed within 0.05 eV on a centre and 1 point on a share nine times in ten, but another choice of orbitals often changes a share by 10 to 60% of itself, and typically moves a centre by 0.1 eV, or by 0.3 for an early metal's d and 0.7 for a metal's p."}, "notes": ["Our DFT code projects the states on free atoms' orbitals, made orthogonal by Löwdin's method, and our own script averages over energy, so counts and shares are approximate.", "A shell's centre is the mean energy of the middle 80% of its filled states, over all its element's atoms, and its marks are the means around their 10% and 90% points. Its count includes its share of the bonds, so a formally empty shell has one too.", "Energies are from the valence-band top, and states are counted down to −12 eV. A shell may have gaps between its marks, so its centre is a mean and needn't be a level. Weight in a distant band can pull a mark far out, and the centre too.", "The shares of the highest filled and the lowest empty state are means over any states that are degenerate with them. Those within 0.3 eV can differ, since a flatter band nearby can outweigh that state.", "The rest of the states lies in shells that aren't named, such as most elements' outer s, or in no orbital, as between the atoms.", "These states are calculated without spin–orbit coupling, which would split Br 4p.", "The remaining notes are on the crystal's structure and ground state.", "In a crystal of molecules, the gap in r²SCAN+rVV10 was typically 35 to 45% narrower than by G₀W₀ in our tests."], "caution": "Some of these results are doubtful; see the notes after them.", "structure": {"cell": {"a": 9.46, "b": 6.7, "c": 9.674, "beta": 110.42}, "sites": [["C", "2a", -0.0066, 0.0025, 0.2613], ["C", "2a", 0.0083, 0.003, 0.4094], ["C", "2a", 0.0419, 0.5041, 0.3783], ["C", "2a", 0.1147, 0.0037, 0.7045], ["C", "2a", 0.1391, 0.0007, 0.2566], ["C", "2a", 0.1558, 0.5041, 0.3038], ["C", "2a", 0.1837, 0, 0.1244], ["C", "2a", 0.2187, 0.0028, 0.6355], ["C", "2a", 0.3872, 0.0037, 0.7145], ["H", "2a", 0.1036, 0.5141, 0.1842], ["H", "2a", 0.2238, 0.3685, 0.3322], ["H", "2a", 0.1488, 0.1386, 0.0618], ["H", "2a", 0.1531, 0.0046, 0.8233], ["H", "2a", 0.1303, 0.8757, 0.0516], ["H", "2a", 0.2339, 0.6283, 0.3441], ["H", "2a", 0.3054, -0.0145, 0.1559], ["N", "2a", 0.0933, 0.5042, 0.5241], ["N", "2a", 0.1646, 0.0019, 0.4851], ["N", "2a", 0.2441, 0.0004, 0.393], ["Br", "2a", 0.1903, 0.5038, 0.895], ["Cl", "2a", 0.4336, 0.0074, 0.9093], ["Cl", "2a", 0.4664, 0.221, 0.6636], ["Cl", "2a", 0.4678, 0.7843, 0.6681]], "relaxed_in": "r²SCAN+rVV10", "starting_structure": "a measured one from the Crystallography Open Database"}, "values": {"filled_shells": {"C 2p": {"electrons_per_atom": 2.5, "centre_eV": -5.44, "lower_mark_eV": -8.9, "upper_mark_eV": -1.7}, "H 1s": {"electrons_per_atom": 0.6, "centre_eV": -5.29, "lower_mark_eV": -9.0, "upper_mark_eV": -3.5}, "N 2p": {"electrons_per_atom": 3.3, "centre_eV": -4.76, "lower_mark_eV": -10.1, "upper_mark_eV": -1.0}, "Br 4p": {"electrons_per_atom": 5.0, "centre_eV": -2.91, "lower_mark_eV": -6.0, "upper_mark_eV": -1.1}, "Cl 3p": {"electrons_per_atom": 5.0, "centre_eV": -3.49, "lower_mark_eV": -7.1, "upper_mark_eV": -2.0}}, "shares_within_0.3_eV_of_the_valence_band_top_percent": {"C 2p": 49, "N 2p": 28, "Br 4p": 20, "Cl 3p": 2, "H 1s": 1, "the rest": 1}, "shares_within_0.3_eV_of_the_conduction_band_bottom_percent": {"C 2p": 56, "N 2p": 27, "Cl 3p": 9, "H 1s": 3, "the rest": 5}, "shares_of_the_highest_filled_state_percent": {"C 2p": 46, "N 2p": 32, "Br 4p": 19, "Cl 3p": 1, "H 1s": 1, "the rest": 1}, "shares_of_the_lowest_empty_state_percent": {"C 2p": 55, "N 2p": 28, "Cl 3p": 8, "H 1s": 4, "the rest": 4}}, "ground_state": {"method": "r²SCAN+rVV10", "program": "our DFT code", "energy_above_hull_meV_per_atom": 326, "magnetic_order": "none"}, "notes_on_the_results": {"notes": ["What a shell has below the lowest energy that is counted, as in the 2s bands of N, O and F, is left out, so its count can be short. That limit may run through a band here, so the marks and centres of N 2p may depend on it.", "The remaining notes are on the crystal's structure and ground state.", "Its volume ends 6% smaller than in the measured structure from which it began. The calculation leaves out thermal and zero-point expansion."]}, "run_times": {"this_property": ["Our DFT code, r²SCAN+rVV10 single point with density of states (46 atoms, 36 k-points, 378-point k-mesh for the density of states): 2.5 min on 16 vCPUs (AMD EPYC)."]}}